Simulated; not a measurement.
{"formula": "CaHfZnSb3", "space_group": "P2_1/m", "property": "electric field gradients and quadrupole couplings", "method": {"name": "r²SCAN+rVV10", "program": "dft", "known_error": "In our tests on 74 crystals, 83 quadrupole couplings of various elements lay typically 10% from the measured ones, and within 25% four times in five, though small ones can be far off."}, "notes": ["The gradients are for atoms at rest. Vzz is the tensor's principal value of largest size. A coupling is the size of eQVzz/h, for the isotope's tabulated quadrupole moment Q (Stone, IAEA, INDC(NDS)-0833, 2021). A site's number counts its element's sites in the structure's order.", "Spin–orbit coupling is left out, which can move the gradients at and beside Hf and Sb. In our tests it moved some heavy elements' by next to nothing, and Bi's in Bi₂Se₃ by over half."], "caution": "Some of these results are doubtful; see the notes after them.", "structure": {"cell": {"a": 7.545, "b": 4.166, "c": 10.445, "beta": 106.87}, "sites": [["Ca", "2e", 0.2551, 0.25, 0.3083], ["Hf", "2e", 0.6806, 0.25, 0.164], ["Zn", "2e", 0.0917, 0.25, 0.6014], ["Sb", "2e", 0.0646, 0.25, 0.85], ["Sb", "2e", 0.5986, 0.25, 0.8735], ["Sb", "2e", 0.7161, 0.25, 0.4506]], "relaxed_in": "r²SCAN+rVV10", "starting_structure": "a calculated one from the Alexandria database"}, "values": {"sites": {"Ca": {"Vzz_1e21_V_per_m2": 0.7, "asymmetry": 0.81, "isotope": "43Ca", "quadrupole_coupling_size_MHz": 0.688, "highest_NQR_line_MHz": 0.137}, "Hf": {"Vzz_1e21_V_per_m2": 7.46, "asymmetry": 0.62, "isotope": "177Hf", "quadrupole_coupling_size_MHz": 608, "highest_NQR_line_MHz": 125}, "Zn": {"Vzz_1e21_V_per_m2": 2.07, "asymmetry": 0.71, "isotope": "67Zn", "quadrupole_coupling_size_MHz": 6.09, "highest_NQR_line_MHz": 1.69}, "Sb1": {"Vzz_1e21_V_per_m2": 16.9, "asymmetry": 0.53, "Vzz_axis": "along c (towards a neighbouring Zn)", "isotope": "121Sb", "quadrupole_coupling_size_MHz": 222, "highest_NQR_line_MHz": 63.3}, "Sb2": {"Vzz_1e21_V_per_m2": 11.0, "asymmetry": 0.05, "Vzz_axis": "at 46° to its shortest bond (to Hf)", "isotope": "121Sb", "quadrupole_coupling_size_MHz": 145, "highest_NQR_line_MHz": 43.5}, "Sb3": {"Vzz_1e21_V_per_m2": -14.0, "asymmetry": 0.49, "Vzz_axis": "along c (towards a neighbouring Hf)", "isotope": "121Sb", "quadrupole_coupling_size_MHz": 184, "highest_NQR_line_MHz": 52.7}}}, "ground_state": {"method": "r²SCAN+rVV10", "program": "dft", "energy_above_hull_meV_per_atom": 80, "magnetic_order": "none"}, "notes_on_the_results": {"notes": ["By Löwdin's projections, Sb1's p orbital along the axis of Vzz holds 1.21 electrons, and the two across it 1.28 each on average; Sb2's p orbital along the axis of Vzz holds 1.16 electrons, and the two across it 1.28 each on average; Sb3's p orbital along the axis of Vzz holds 1.42 electrons, and the two across it 1.38 each on average. These counts move charge from anions to cations, so they compare only between sites with like neighbours, and to about 0.03 electron. In our tests an imbalance of under 0.2 electron followed the gradient poorly.", "At Ca, Hf and Zn, a coarser mesh of k-points may change the gradient by up to a quarter, or by 0.04 × 10²¹ V/m² where it is small.", "Where the asymmetry is near 1, Vzz's sign and axis say little."]}, "run_times": {"this_property": ["r²SCAN+rVV10 single point with electric field gradients, 2 runs (12 atoms): 28 s (300 k-points) and 30 s (630 k-points) on 16 vCPUs (Intel Xeon).", "r²SCAN+rVV10 single point (12 atoms, 300 k-points): 36 s on 16 vCPUs (Intel Xeon).", "Together these used 25 vCPU-minutes."]}}